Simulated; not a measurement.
{"formula": "TiMnGa", "space_group": "P6_3/mmc", "property": "relaxed structure and formation energy", "method": {"name": "r²SCAN", "program": "dft", "known_error": "On magnetic metals in our tests, it missed measured formation enthalpies by 0.08 eV per atom and volumes by 2% on average. Its competing phases and elements may have used any of our builds. Put on one zero, their energies agreed within 0.13 meV per atom in nine of ten, but about one magnetic run in fifty ended in another state."}, "notes": ["A learned potential took the relaxation's first steps, and DFT finished it. No distortion of lower symmetry was looked for, except any that an order of spins or orbitals brings, so the crystal may be unstable against one.", "The hull is built from a list of measured and predicted phases of these elements, in the same method. Most of those were relaxed by a learned potential and then loosely by DFT, which in a few left the potential's cell as it was.", "In our tests the cohesive energies of 22 transition metals missed by 0.4 eV per atom on average, and a compound carries its elements' errors in proportion.", "The states at the Fermi level are averaged over about 0.1 eV.", "The formation energy is relative to ω-Ti (lower in r²SCAN than its usual form), antiferromagnetic δ-Mn (lower in r²SCAN than its usual form) and α-Ga.", "r²SCAN can give a metal moments that are too large, or that the real one lacks, and can choose the wrong order.", "r²SCAN's large moments on Mn made several metals' volumes over 5% too large in our tests."], "structure": {"cell": {"a": 4.362, "c": 5.471}, "sites": [["Ti", "2a", 0, 0, 0], ["Mn", "2c", "1/3", "2/3", 0.25], ["Ga", "2d", "1/3", "2/3", 0.75]], "relaxed_in": "r²SCAN", "before_relaxation": {"source": "a calculated one from the Alexandria database", "space_group": "P6_3/mmc", "cell": {"a": 4.334, "c": 5.404}, "sites": [["Ti", "2a", 0, 0, 0], ["Mn", "2c", "1/3", "2/3", 0.25], ["Ga", "2d", "1/3", "2/3", 0.75]]}}, "values": {"formation_energy_eV_per_atom": -0.429, "energy_above_hull_meV_per_atom": 0, "cohesive_energy_eV_per_atom": 4.01, "band_gap_eV": 0.0, "states_at_fermi_level_per_eV_per_atom": 0.36, "unenhanced_sommerfeld_coefficient_mJ_per_K2_per_mol_of_atoms": 0.85, "density_g_per_cm3": 6.35, "volume_Å3_per_atom": 15.03, "magnetic_order": "ferrimagnetic", "kind_of_order_is_decided_in_this_method": true, "net_moment_μB_per_formula_unit": 2.09, "dimensions_of_bonding": 3, "is_polar": false, "nearest_neighbours_Å": {"Mn–Ga": 2.52, "Ti–Ti": 2.74}, "neighbours": {"Ti": "2 Ti at 2.74 Å, 6 Mn at 2.87 Å and 6 Ga at 2.87 Å", "Mn": "5 Ga (3 at 2.52 and 2 at 2.74 Å) and 6 Ti at 2.87 Å", "Ga": "5 Mn (3 at 2.52 and 2 at 2.74 Å) and 6 Ti at 2.87 Å"}, "shortest_distances_of_other_pairs_Å": {"Mn–Mn": 3.72, "Ga–Ga": 3.72}, "lowest_mixture_of_other_formulas": [{"formula": "Ti4MnGa3", "space_group": "I4/mcm", "share_of_atoms": 0.667, "formation_energy_eV_per_atom": -0.485, "structure_is_from": "our own calculations"}, {"formula": "Mn3Ga", "space_group": "I4/mmm", "share_of_atoms": 0.333, "formation_energy_eV_per_atom": -0.172, "structure_is_from": "the Materials Project"}], "energy_above_that_mixture_meV_per_atom": -49}, "notes_on_the_results": {"notes": ["Another structure of this formula, one built by analogy with a form of TiNiGa, in space group P-62m, lies 140 meV per atom above the crystal."]}, "run_times": {"relaxation_and_ground_state": ["The learned potential PET-OMat, first guess at the structure, which DFT may not use (6 atoms): 9 s on 4 vCPUs (AMD EPYC).", "r²SCAN single point, 2 runs (6 atoms, spin-polarised): 55 s (135 k-points) and 89 s (567 k-points, light settings) on 4 vCPUs.", "r²SCAN relaxation, 3 runs (spin-polarised, 6 steps): from 8 s (6 atoms, 567 k-points) to 19 s (12 atoms, 224 k-points) on 16 vCPUs (AMD EPYC), summing to 44 s.", "r²SCAN single point, 7 runs (6 atoms, spin-polarised): from 9 s (567 k-points, light settings) to 17 s (1,296 k-points) on 4 vCPUs, summing to 84 s.", "r²SCAN single point, 6 runs (spin-polarised): from 8 s (12 atoms, 350 k-points, light settings) to 22 s (24 atoms, 252 k-points, light settings) on 16 vCPUs (AMD EPYC), summing to 84 s.", "r²SCAN single point with band energies (6 atoms, 1,296 k-points, bands at 201 k-points, spin-polarised): 8 s on 16 vCPUs (AMD EPYC).", "Together these used 52 vCPU-minutes."]}}